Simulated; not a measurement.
{"formula": "CaLu2O4", "space_group": "Pnma", "property": "vacancy", "of": {"defect": "Lu vacancy", "site": ["Lu", "4c", 0.0786, 0.25, 0.3876], "ends_as": "Ca on Lu's site, 3.8 Å from a vacancy of Ca", "charge": 0}, "method": {"name": "r²SCAN supercell, relaxed in a fixed cell", "program": "dft", "known_error": "In 25 pure metals the vacancy's energy was 0.3 eV from the measured one on average and up to 1.1 eV off, and five vacancies other than O's in compounds with a gap were 0.2 to 1.1 eV too low; no alloy or metallic compound was checked, and of magnetic compounds only two oxides, whose O vacancies were 0.3 and 0.9 eV too high."}, "notes": ["It is in a supercell of 112 atoms that repeats every 11.7 Å.", "In the compound the chemical potential of Lu is at most its element's, and wherever it is lower, the vacancy costs less by as much.", "Only the neutral defect was calculated, though in a crystal with a gap a charged one may cost less.", "An element's sites are numbered in the order in which the structure lists them.", "The remaining notes are on the crystal's structure and ground state.", "The gap in r²SCAN is typically 20 to 30% too narrow, by our tests."], "caution": "Some of these results are doubtful; see the notes after them.", "values": {"formation_energy_with_its_atom_put_in_its_element_eV": 11.76, "the_same_with_no_atom_moved_eV": 14.57, "element_as": "hcp Lu (space group P6_3/mmc, ferromagnetic in r²SCAN, unlike the real metal; the moments lower that metal by about 25 meV per Lu atom)", "change_of_net_moment_muB": null}, "structure": {"cell": {"a": 9.692, "b": 3.285, "c": 11.549}, "sites": [["Ca", "4c", 0.2454, 0.25, 0.1489], ["Lu", "4c", 0.0769, 0.25, 0.8895], ["Lu", "4c", 0.0786, 0.25, 0.3876], ["O", "4c", 0.0781, 0.25, 0.5801], ["O", "4c", 0.2866, 0.25, 0.8185], ["O", "4c", 0.3685, 0.25, 0.5214], ["O", "4c", 0.491, 0.25, 0.2858]], "relaxed_in": "r²SCAN", "starting_structure": "a measured one from the Crystallography Open Database"}, "ground_state": {"method": "r²SCAN", "program": "dft", "energy_above_hull_meV_per_atom": 32, "magnetic_order": "none"}, "notes_on_the_results": {"notes": ["Of the sites that DFT relaxed, the cheapest is Lu2.", "Relaxing moves the nearest atoms: 6 O by 0.02 to 0.13 Å outwards. One Ca atom moves into the empty site and leaves its own, so the defect is an antisite, 3.8 Å from a vacancy of Ca. The distances that shorten by 0.4 Å or more, to under 3.6 Å, are 1 Ca–Ca from 6.00 to 3.13 Å, 1 Ca–Lu from 6.03 to 3.26 Å, 1 Ca–Lu from 3.84 to 3.27 Å, 1 Ca–Ca from 6.24 to 3.20 Å, 1 Ca–O from 5.87 to 2.27 Å, 1 Ca–Lu from 4.63 to 3.42 Å and 4 more, which may include new bonds.", "It has no moment in this cell, where both spins share an odd number of electrons equally, though a lone vacancy would have at least one unpaired. The crystal's gap in r²SCAN is 4.04 eV, and the vacancy leaves 3.0 holes in the valence band or near it. Electrons or holes crowd the band of so small a cell, and an estimate of that, 0.21 eV, has been taken off the energy. Even so, the vacancy's energy can lie 0.5 eV from a lone one's.", "Many real oxides, nitrides and halides trap a hole on one or two anions beside a cation's vacancy, and a functional without exact exchange tends to spread it. So such a vacancy's empty levels may lie much deeper in the gap, and nothing here shows that it is a shallow acceptor.", "A learned potential (PET-OMat) gave DFT its first guess, and found no other low minimum by pushing the atoms around this vacancy. Four further starting structures for DFT, on one of the sites, had a new bond between two of the vacancy's anions. Those gave no clearly lower form. The potential also relaxed nearby atoms of other elements into the empty site. Only its lowest result was a further starting structure for DFT, with one Ca moved in from 3.8 Å away, though the nearest Ca lies at 3.2 Å. That led to the lowest form. No run began with a new bond between the anions around the site that the Ca left, which might lower the form with the moved Ca. A form with the site still empty could persist behind a barrier, which wasn't calculated. Such a starting structure might lower another site too. Such a search can miss a still lower form. Also relaxed: Lu2 from its first guess, 0.64 eV higher (its largest move is Ca's 0.59 Å and its shortest new contact is Ca–O at 2.32 Å); Lu2 from a starting structure with bonded anions, 1.05 eV higher (its largest move is O's 1.02 Å and its shortest new contact is O–O at 1.50 Å); Lu2 from a starting structure with bonded anions, 1.44 eV higher (its largest move is O's 1.18 Å and its shortest new contact is O–O at 1.35 Å); Lu2 from a starting structure with bonded anions, 1.67 eV higher; Lu2 from a starting structure with bonded anions, 1.83 eV higher. Part of that comparison is only on the relaxation's coarser k-points. A further site was relaxed only with that potential, which can't rule out Lu1."]}, "run_times": {"this_property": ["The learned potential PET-OMat, relaxations of a supercell with a vacancy (111 atoms, 2 defect positions): 87 s on 16 vCPUs (AMD EPYC).", "r²SCAN relaxation in a fixed cell, 13 runs (4 k-points): from 56 s (111 atoms, 5 steps) to 5.1 min (111 atoms, spin-polarised, 13 steps) on 16 vCPUs, summing to 34 min.", "r²SCAN single point, 14 runs (111 atoms, spin-polarised): from 61 s (4 k-points) to 4.9 min (16 k-points) on 16 vCPUs (AMD EPYC), summing to 27 min.", "r²SCAN single point, 7 runs: from 18 s (28 atoms, 16 k-points) to 25 min (111 atoms, 16 k-points) on 4 vCPUs, summing to 60 min.", "Together these used 21 vCPU-hours.", "Its runs, timed or not, include those on the perfect crystal, but not any shared ones behind its element's energy.", "Besides those, the learned potential PET-OMat, relaxations with an atom of another element moved into the empty site: 26 min on 16 vCPUs (AMD EPYC), for 64 vacancies at once."]}}